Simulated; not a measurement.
{"formula": "NaCuHg2F8", "space_group": "Cmmm", "property": "magnetic ground state among collinear orders", "method": {"name": "r²SCAN", "program": "dft", "known_error": "On insulators without a U in our tests, it told rightly whether a magnet has a net moment or is an antiferromagnet in 124 of 135, missed measured ordered moments by 0.4 μB on average, and gave an order to 9 of 22 that really have none. Its competing phases and elements may have used any of our builds. Put on one zero, their energies agreed within 0.13 meV per atom in nine of ten, but about one magnetic run in fifty ended in another state."}, "notes": ["The moments are spins alone, and a site's is that within a sphere whose radius is about 0.4 of its atom's shortest bond.", "A label such as F2 counts that element's sites, in the structure's order.", "The values with spin–orbit coupling rest on a further run, with no atom moved and the spins started along c. All the others leave it out."], "caution": "Some of these results are doubtful; see the notes after them.", "structure": {"cell": {"a": 7.057, "b": 7.09, "c": 6.921}, "sites": [["Na", "2a", 0, 0, 0], ["Cu", "2d", 0, 0, 0.5], ["Hg", "4l", 0, 0.5, 0.2552], ["F", "4i", 0, 0.3044, 0], ["F", "4j", 0, 0.2706, 0.5], ["F", "8o", 0.1805, 0, 0.2968]], "relaxed_in": "r²SCAN", "starting_structure": "a calculated one from the Alexandria database"}, "values": {"magnetic_order": "antiferromagnetic", "kind_of_order_is_decided_in_this_method": true, "net_moment_μB_per_formula_unit": 0.0, "site_moments_μB": {"Cu": [1.17, -1.17], "F2": [0.1, -0.1], "F3": [0.12, -0.12]}, "with_spin_orbit": {"sizes_of_spin_moments_μB": {"Cu": 1.16}}, "without_it_on_the_same_k_points": {"sizes_of_spin_moments_μB": {"Cu": 1.17}}, "list_of_orders": [{"order": "the ground state's order (spins opposed in half of the Cu–Cu pairs at 5.00 Å and all at 6.92 Å)", "energy_meV_per_magnetic_atom": -11.1}, {"order": "spins opposed in half of the Cu–Cu pairs at 5.00 Å and none at 6.92 Å", "energy_meV_per_magnetic_atom": -10.9}, {"order": "spins opposed in all of the Cu–Cu pairs at 5.00 Å and all at 6.92 Å", "energy_meV_per_magnetic_atom": -7.5}, {"order": "spins opposed in all of the Cu–Cu pairs at 5.00 Å and none at 6.92 Å", "energy_meV_per_magnetic_atom": -7.1}, {"order": "parallel spins", "energy_meV_per_magnetic_atom": 0}]}, "ground_state": {"method": "r²SCAN", "program": "dft", "energy_above_hull_meV_per_atom": 33}, "notes_on_the_results": {"notes": ["By their coarse meshes of k-points, the list's energies can be several meV off.", "Spins are opposed in half of the Cu–Cu pairs at 5.00 Å and in all at 6.92 Å. The spins form alternating (111) layers, 4.1 Å apart.", "This is the lowest state found from seven collinear starts. The list's distances and energies, per Cu, are from rougher runs with fewer k-points, on the structure relaxed from parallel spins. With the full k-points, and relaxed only where that promised a gain, this state lies 11.1 meV per Cu below parallel spins. Relaxing this order promised next to no gain, so its structure is the one to which the parallel start relaxed. The list leaves out further states, from −0.2 up.", "Without a U, the gap in r²SCAN of a compound with moments on an open d shell can be several times too narrow."]}}